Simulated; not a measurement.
{"formula": "(NH4)4Rh(NO3)Cl6", "space_group": "R32", "property": "effective masses", "method": {"name": "r²SCAN+rVV10 without spin–orbit coupling or phonons, as the bare bands' conductivity masses, averaged over each edge's carriers at 300 K", "program": "The DFT code and BoltzTraP2 26.3.1"}, "notes": ["A carrier's mass is the harmonic mean over directions.", "The distance to the next band is the least at one k-point, among the states within 0.1 eV of the edge.", "Values are capped at 50 mₑ. A heavier mass is only rough, and the interpolation's noise can make it far too light.", "Coordinates of k are in the reciprocal axes of the conventional cell.", "The remaining notes are on the crystal's structure and ground state.", "In a crystal of molecules, the gap in r²SCAN+rVV10 was typically 35 to 45% narrower than by G₀W₀ in our tests."], "caution": "Some of these results are doubtful; see the notes after them.", "structure": {"cell": {"a": 6.821, "c": 24.566}, "sites": [["Rh", "3a", 0, 0, 0], ["O", "9e", 0.8163, 0, 0.5], ["N", "3b", 0, 0, 0.5], ["N", "6c", 0, 0, 0.1674], ["N", "6c", 0, 0, 0.379], ["H", "6c", 0, 0, 0.1256], ["H", "6c", 0, 0, 0.3372], ["H", "18f", 0.0015, 0.1445, 0.3916], ["H", "18f", 0.091, 0.1646, 0.1805], ["Cl", "18f", 0.0132, 0.4995, 0.6094]], "relaxed_in": "r²SCAN+rVV10", "starting_structure": "a measured one from the Crystallography Open Database"}, "values": {"electron_mass_mₑ": 1.9, "electron_masses_by_direction_mₑ": {"in the ab plane": 1.2, "along c": "over 50"}, "electron_density_of_states_mass_mₑ": 5.7, "effective_density_of_conduction_states_at_300_K_per_cm3": 3.4e+20, "conduction_bottom_at": "zone-boundary point k = (0.5, 0, 0.5)", "distance_to_the_next_conduction_band_eV": 0.28, "hole_mass_mₑ": 8.4, "hole_masses_by_direction_mₑ": {"in the ab plane": 5.6, "along c": "over 50"}, "hole_density_of_states_mass_mₑ": 17, "effective_density_of_valence_states_at_300_K_per_cm3": 1.8e+21, "valence_top_at": "zone-boundary point k = (0.5, 0, 0.5)", "distance_to_the_next_valence_band_eV": 0.0}, "ground_state": {"method": "r²SCAN+rVV10", "program": "dft", "energy_above_hull_meV_per_atom": 97, "magnetic_order": "none"}, "notes_on_the_results": {"notes": ["Electrons, whose edge lies at the zone-boundary point k = (0.5, 0, 0.5): 1.24 mₑ in the ab plane and 110 along c, with a harmonic mean of 1.85. Their density-of-states mass, with all bands and valleys, is 5.68 mₑ. At the edge's own wavevector, the next band lies 0.51 eV higher. Among the states within 0.1 eV of the edge, that vertical distance falls to about 0.28 eV.", "Holes, whose edge lies at the zone-boundary point k = (0.5, 0, 0.5): 5.62 mₑ in the ab plane and 540 along c, with a harmonic mean of 8.38. Their density-of-states mass, with all bands and valleys, is 17.0 mₑ. At the edge's own wavevector, the next band lies 0.07 eV lower. Among the states within 0.1 eV of the edge, that vertical distance falls to zero."], "on_the_method": {"known_error": "We have no test on crystals of molecules or on bands as narrow as its holes', whose masses depend strongly on the functional, and whose real carriers often hop as small polarons."}}, "run_times": {"this_property": ["r²SCAN+rVV10 single point with band energies, 5 runs (31 atoms, 36 k-points): from 9 s (bands at 28 k-points) to 39 s (bands at 320 k-points) on 16 vCPUs (AMD EPYC), summing to 2.2 min.", "r²SCAN+rVV10 single point with band energies (31 atoms, 36 k-points, bands at 1 k-point): 9 s on 4 vCPUs (AMD EPYC).", "BoltzTraP2, band interpolation and Boltzmann transport (31 atoms, 5 bands, 427 irreducible k-points): 4 s on 4 vCPUs (Intel Xeon).", "Together these used 37 vCPU-minutes."]}}